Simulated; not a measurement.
{"formula": "BaY2F8", "space_group": "C2/m", "property": "Seebeck coefficient against doping and temperature", "of": {"carriers": "electrons"}, "method": {"name": "Boltzmann equation at a constant relaxation time, on HSE06's bands with spin–orbit coupling, as our own script fitted them to its levels and r²SCAN's", "program": "The DFT code and BoltzTraP2 26.3.1", "known_error": "In our only tests with gaps over 1 eV in r²SCAN, on three oxides and TiCoSb, whose gaps reach 2.2 eV, it fell short of all 14 measured coefficients, typically by a third."}, "notes": ["BoltzTraP2 interpolated the bands from 120 k-points that symmetry leaves distinct, and misses further points near the edges by about 1 meV.", "Each mass is that of one parabolic band with as many electrons and the same conductivity or Seebeck coefficient.", "The values without an axis are for grains of all orientations side by side. In so low a symmetry the axes are the conductivity's principal ones, which are found anew at each doping and temperature.", "While one sign of carrier conducts, the coefficient depends on how the relaxation time changes with energy, and not on its length. The second set of values has scattering in proportion to the density of states, which in doped crystals missed measurements by more, nearly always falling short, and sometimes had the wrong sign.", "Doping only moves the Fermi level in the static crystal's bands, which is crude at 10²¹ per cm³. Phonon drag and polarons are left out, and whether the crystal can be so doped or so heated isn't calculated.", "The remaining notes are on the crystal's structure and ground state.", "The gap of a halide in r²SCAN is typically 25 to 35% too narrow, by our tests."], "caution": "Some of these results are doubtful; see the notes after them.", "structure": {"cell": {"a": 6.979, "b": 10.497, "c": 4.267, "beta": 99.88}, "sites": [["Ba", "2a", 0, 0, 0], ["Y", "4h", 0, 0.3239, 0.5], ["F", "4g", 0, 0.2587, 0], ["F", "4i", 0.3913, 0, 0.2216], ["F", "8j", 0.1873, 0.1398, 0.5629]], "relaxed_in": "r²SCAN", "starting_structure": "a calculated one from the Materials Project"}, "values": {"net_doping_per_cm3": [1e+18, 1e+19, 1e+20, 1e+21], "seebeck_coefficient_microvolt_per_K": {"300 K": [-487, -292, -125, -66], "600 K": [-613, -417, -234, -112], "900 K": [-700, -502, -310, -152]}, "seebeck_coefficient_with_scattering_by_density_of_states_microvolt_per_K": {"300 K": [-426, -234, -69, 33], "600 K": [-523, -326, -139, -2], "900 K": [-593, -395, -202, -42]}, "seebeck_coefficient_by_axis_microvolt_per_K": {"best conducting": {"300 K": [-491, -296, -132, -89], "600 K": [-636, -440, -261, -141], "900 K": [-732, -535, -344, -180]}, "second": {"300 K": [-490, -295, -127, -48], "600 K": [-606, -408, -223, -83], "900 K": [-677, -480, -287, -121]}, "third": {"300 K": [-479, -284, -112, -33], "600 K": [-582, -385, -199, -66], "900 K": [-653, -455, -262, -100]}}, "conductivity_over_relaxation_time_1e18_per_ohm_m_s": {"300 K": [0.028, 0.27, 2.5, 14], "600 K": [0.021, 0.2, 1.9, 12], "900 K": [0.015, 0.15, 1.4, 11]}, "conductivity_over_relaxation_time_by_axis_1e18_per_ohm_m_s": {"best conducting": {"300 K": [0.032, 0.32, 3.0, 22], "600 K": [0.026, 0.26, 2.5, 20], "900 K": [0.022, 0.22, 2.1, 19]}, "second": {"300 K": [0.028, 0.28, 2.6, 14], "600 K": [0.021, 0.21, 1.9, 11], "900 K": [0.014, 0.14, 1.3, 8.9]}, "third": {"300 K": [0.022, 0.22, 1.9, 7.1], "600 K": [0.015, 0.14, 1.3, 5.9], "900 K": [0.0087, 0.087, 0.8, 4.7]}}, "fermi_level_above_the_conduction_band_bottom_eV": {"300 K": [-0.08, -0.02, 0.07, 0.22], "600 K": [-0.23, -0.11, 0.02, 0.19], "900 K": [-0.43, -0.25, -0.06, 0.15]}, "conductivity_mass_in_electron_masses": {"300 K": [1.0, 1.0, 1.1, 2.0], "600 K": [1.4, 1.4, 1.5, 2.3], "900 K": [1.9, 1.9, 2.0, 2.6]}, "seebeck_mass_in_electron_masses": {"300 K": [0.95, 0.96, 1.0, 2.3], "600 K": [1.3, 1.3, 1.4, 2.1], "900 K": [1.6, 1.7, 1.7, 2.1]}, "highest_power_factor_over_relaxation_time_1e10_W_per_m_K2_s": {"300 K": 6.4, "600 K": 16, "900 K": 25}, "doping_at_that_power_factor_per_cm3": {"300 K": 9e+20, "600 K": 8e+20, "900 K": 1e+21}, "seebeck_coefficient_at_that_power_factor_microvolt_per_K": {"300 K": -69, "600 K": -120, "900 K": -152}, "with_a_coefficient_of_at_least_100_microvolt_per_K": {"highest_power_factor_over_relaxation_time_1e10_W_per_m_K2_s": {"300 K": 3.9}, "doping_at_that_power_factor_per_cm3": {"300 K": 2e+20}, "seebeck_coefficient_at_that_power_factor_microvolt_per_K": {"300 K": -101}}, "gap_of_these_bands_eV": 9.5}, "ground_state": {"method": "r²SCAN", "program": "dft", "energy_above_hull_meV_per_atom": 0, "magnetic_order": "none"}, "notes_on_the_results": {"notes": ["The bands are r²SCAN's, corrected by a fit to HSE06's own levels at 58 k-points. Near the edges the fit misses a point that is left out of it by about 3 meV, on average.", "The bands have a gap of 9.50 eV, against a gap of 7.98 eV in r²SCAN with spin–orbit coupling.", "Within 0.3 eV of their bottom, the conduction bands have minima at Γ (one valley) and at the zone-boundary point k = (0.5, 0.5, 0) (one valley, 0.20 eV higher). Here k is in the reciprocal axes of the conventional cell. Valleys with a barrier of under 15 meV between them count as one.", "The highest power factor is sought among the dopings of 10¹⁷ to 10²¹ per cm³ that give the coefficient the carriers' own sign, and leave the Fermi level within 0.5 eV of the gap. At 900 K it is still rising at one of those limits. At 300 K its coefficient is under 100 μV/K in size, so the carriers' own conduction of heat would leave a poor thermoelectric."]}, "run_times": {"this_property": ["r²SCAN+SOC single point with band energies, 4 runs (11 atoms, 72 k-points): from 9 s (bands at 11 k-points) to 25 s (bands at 77 k-points) on 16 vCPUs, summing to 59 s.", "Gaussian-process model of a hybrid's correction to the bands, 3 runs: 1 to 2 s each on 4 vCPUs (AMD EPYC), summing to 4 s.", "HSE06+SOC single point with band energies, 2 runs (11 atoms, 24 k-points, light settings): 92 s (bands at 20 k-points) and 1.9 min (bands at 27 k-points) on 16 vCPUs (Intel Xeon).", "BoltzTraP2, band interpolation and Boltzmann transport (11 atoms, 17 bands, 120 irreducible k-points): 10 s on 4 vCPUs (AMD EPYC).", "BoltzTraP2, band interpolation and search for valleys (11 atoms, 17 bands, 120 irreducible k-points): 3 s on 4 vCPUs (AMD EPYC).", "Together these used 72 vCPU-minutes."]}}